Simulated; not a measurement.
{"formula": "AgMn(SO4)2", "space_group": "C2/m", "property": "band gap", "method": {"name": "HSE06, without phonons or spin–orbit coupling", "program": "dft", "known_error": "In our tests on 44 magnetic insulators of 3d metals, HSE06 missed the measured gap, mostly an edge of absorption, by 0.7 eV on average, and was usually too wide."}, "notes": ["Whether the gap is direct is judged in the zone of the magnetic cell, which is twice as large as the crystal's primitive cell and folds its bands.", "HSE06 can hold up moments and open a false gap in a compound that is really a metal, as many with one d electron or a mixed valence are.", "The remaining notes are on the crystal's structure and ground state.", "r²SCAN+U can choose the wrong magnetic order, or give one to a crystal that really has none."], "structure": {"cell": {"a": 7.856, "b": 5.299, "c": 7.243, "beta": 93.5}, "sites": [["Ag", "2a", 0, 0, 0], ["Mn", "2c", 0, 0, 0.5], ["S", "4i", 0.3628, 0, 0.7221], ["O", "4i", 0.2381, 0, 0.5562], ["O", "4i", 0.2833, 0, 0.8966], ["O", "8j", 0.029, 0.2715, 0.2945]], "relaxed_in": "r²SCAN+U (U = 1.7 eV on Mn)", "starting_structure": "a calculated one, made by putting other elements into a structure from the Materials Project or the Crystallography Open Database and relaxing it with the learned potential PET-OMat"}, "values": {"band_gap_eV": 1.8, "gap_type": "indirect", "least_direct_gap_eV": 1.84, "sizes_of_the_largest_moments_within_atomic_spheres_μB": {"Mn": 3.35}}, "ground_state": {"method": "r²SCAN+U", "program": "dft", "energy_above_hull_meV_per_atom": 0, "band_gap_eV": 0.45, "magnetic_order": "antiferromagnetic"}, "run_times": {"this_property": ["HSE06 single point with band energies (24 atoms, 45 k-points, bands at 10 k-points, spin-polarised): 2.4 min on 16 vCPUs (AMD EPYC)."]}}